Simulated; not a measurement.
{"material": "amorphous SiO₂/largely crystalline HfO₂ with an oxide layer of La", "family": "dipole layers between amorphous silica and largely crystalline hafnia", "design": {"dopant": "La", "codopant": null, "share": 50}, "added_cations_1e14_per_cm2": {"La": 7.26}, "method": "Learned potentials made this structure. NEP89 quenched the two films, and PET-MAD relaxed them, and then, with every mass set to 25 u, melted the middle of the stack at 5000 K, held it at 3200 K for 4.5 ps, cooled it to 1400 K in 9 ps and then to 100 K, and relaxed it. r²SCAN at 500 eV (PAW, Γ point, dipole correction) then relaxed it for up to 12 steps, towards 0.12 eV/Å. Atoms tagged 0 stayed where the potentials put them, and those tagged 2 moved as one body. The undoped stacks' and crystalline oxides' values were calculated beforehand in the DFT code, with the same PAW files. A threshold shift is the vacuum step of a blank, which is the same stack with a layer of HfO₂, less this stack's.", "check_against_measurements": "This method missed its check: for six elements, differences between mean shifts were 0.32 V off, where 0.25 was allowed and predicting no change gives 0.44. That supports a large change's direction, and not its size. The other quantities are unchecked.", "limits": "There is no silicon channel, gate metal or fixed charge, and the layer was put at the interface by hand. The potentials have no explicit long-range electrostatics. PET-MAD's energies favour large dipoles more than r²SCAN's do, so it probably exaggerates differences between layers. The slab's free faces can set its gap. The melt's height is fixed by an assumed volume for each oxide, which the added thickness mostly repeats.", "note": "This is one small glass. Its step scatters from glass to glass by 0.6 to 1.2 V, depending on the layer, so only the mean of many is a prediction. A state's shares are as the DFT code divides it among the atoms, and another division would give other shares.", "zero_of_the_shifts": "The blank only adds HfO₂ to HfO₂, which should shift nothing, yet its vacuum step lies 0.26 ± 0.05 V from that of the stack with no layer, for an unknown cause. So the zero of these shifts is unsure by about that much, and those from the blank were mostly more negative than the measured ones.", "threshold_shift_of_all_cells_V": {"mean": -0.573, "standard_error": 0.06, "cells": 127, "mean_from_the_stack_with_no_layer": -0.309}, "r2SCAN": {"vacuum_step_hafnia_less_silica_eV": -1.966, "slab_gap_eV": 3.455, "highest_filled_state_shares": {"O": 0.93, "Si": 0.06, "Hf": 0.0, "La": 0.0}, "lowest_empty_state_shares": {"O": 0.39, "Si": 0.0, "Hf": 0.6, "La": 0.0}, "threshold_shift_V": 0.676, "largest_force_left_eV_per_angstrom": 0.06, "dopants": {"La": {"effective_coordination_number": 5.08, "oxygen_bond_angstrom": 2.4, "share_of_its_oxygens_on_Si": 0.27, "share_of_its_oxygens_on_Hf": 0.7}}, "Si_O_Si_bridges": 43, "oxygens_on_one_Si": 9, "O_O_bonds": 0}, "structure_from_the_learned_potentials": {"cell_angstrom": [10.5, 10.5, 30.0], "elements": "O Si O Si O O O Si Si Si Si O O O O O O O Si O O O O O O O O Si Si O O O Si Si Si Si O O O O O Si O Si Si O O Si O O O Si Si Si O O Si O O O O O O O O O O Si Si O O Si O O O Hf Hf O O O O Hf Hf O O Hf O O O Hf Hf O Hf O O O O O O Hf Hf Hf O Hf Hf O O O O O O O O O Hf Hf Hf O O O O Hf Hf O O O Hf O O Hf O Hf Hf O Hf O O O O Hf O O O O O La La O O La O La O O O O La La La O O O O La", "tags": "00011100100010000111001100100010110000110000111000011111110011111011111012211122112222122111112111222211121111111112222122222211112121212212222211111111111111111111", "positions_angstrom": [[5.39, 8.342, 5.994], [2.246, 3.444, 6.078], [2.34, 6.485, 8.062], [3.558, 8.933, 11.074], [9.051, 4.944, 10.774], [4.666, 9.062, 14.913], [1.194, 2.421, 5.36], [0.856, 8.887, 6.576], [8.606, 3.758, 9.704], [4.861, 2.137, 6.692], [2.404, 6.354, 6.433], [0.125, 1.775, 7.685], [9.621, 9.319, 10.62], [1.341, 10.381, 6.139], [5.27, 7.155, 8.31], [6.27, 3.005, 6.704], [5.158, 4.375, 8.553], [3.153, 3.752, 10.092], [1.85, 1.088, 11.241], [5.809, 7.106, 13.458], [3.773, 2.955, 5.785], [7.704, 4.504, 8.588], [8.611, 10.326, 12.848], [3.512, 4.711, 12.636], [3.962, 6.274, 6.064], [1.108, 8.76, 8.174], [2.465, 8.056, 10.274], [6.443, 4.4, 7.557], [5.823, 9.786, 6.608], [7.312, 9.922, 6.019], [7.319, 0.049, 10.58], [1.628, 7.661, 5.838], [6.526, 5.664, 13.902], [5.922, 3.012, 12.271], [0.986, 2.712, 8.665], [5.941, 8.342, 9.165], [6.418, 5.698, 6.565], [5.719, 9.681, 8.236], [3.1, 0.012, 11.124], [10.476, 8.65, 13.265], [4.353, 1.982, 8.244], [0.433, 1.247, 6.182], [5.031, 0.62, 6.134], [8.786, 10.09, 6.572], [10.01, 9.72, 12.178], [5.022, 8.607, 10.478], [3.575, 8.486, 12.633], [1.553, 7.498, 9.076], [9.752, 8.802, 6.308], [9.444, 0.815, 5.72], [1.853, 4.984, 5.743], [2.588, 3.943, 11.631], [0.116, 5.187, 10.417], [4.386, 7.81, 13.872], [0.6, 0.412, 11.981], [2.265, 2.396, 12.11], [7.268, 0.466, 12.146], [5.484, 2.86, 10.697], [0.121, 3.906, 9.313], [8.699, 10.322, 8.187], [7.528, 8.254, 9.432], [8.571, 2.267, 9.973], [6.442, 4.49, 12.739], [0.355, 6.614, 9.729], [1.502, 1.656, 9.772], [2.088, 3.343, 7.677], [1.184, 4.79, 11.513], [8.351, 9.686, 9.66], [4.516, 3.175, 9.412], [7.282, 2.087, 12.479], [5.98, 10.368, 12.891], [5.295, 6.881, 6.708], [3.743, 7.067, 19.922], [7.702, 0.483, 24.636], [7.374, 9.233, 22.822], [5.089, 5.634, 20.493], [4.4, 0.524, 14.033], [8.905, 7.191, 20.192], [10.143, 0.488, 24.585], [4.845, 9.239, 22.626], [3.414, 6.843, 14.722], [1.235, 1.787, 15.289], [1.012, 3.982, 23.111], [2.451, 3.981, 24.637], [4.892, 7.487, 24.584], [8.848, 5.733, 24.211], [1.453, 0.352, 16.981], [7.702, 3.982, 24.64], [2.125, 2.232, 22.823], [9.924, 2.429, 20.448], [7.314, 7.74, 18.968], [2.908, 9.532, 19.861], [7.458, 3.694, 18.688], [8.119, 3.51, 16.908], [2.452, 0.482, 24.637], [0.524, 2.15, 18.824], [5.574, 8.856, 18.696], [0.839, 7.562, 21.006], [7.374, 2.234, 22.824], [3.596, 5.732, 24.212], [3.597, 9.231, 24.211], [6.262, 3.984, 23.112], [2.691, 8.043, 17.275], [10.291, 5.729, 20.489], [9.855, 9.061, 20.516], [2.124, 9.233, 22.823], [6.207, 3.911, 21.013], [6.099, 7.534, 20.975], [5.781, 2.574, 18.691], [3.756, 4.154, 20.302], [2.312, 2.957, 16.414], [0.792, 3.966, 21.0], [5.715, 5.161, 15.206], [3.688, 5.163, 17.209], [4.824, 2.382, 20.442], [1.011, 0.483, 23.112], [8.848, 2.233, 24.213], [10.143, 3.988, 24.581], [10.097, 2.24, 22.627], [9.958, 8.885, 16.103], [7.703, 7.482, 24.637], [1.012, 7.483, 23.109], [8.847, 9.232, 24.212], [2.452, 7.481, 24.635], [10.096, 9.242, 22.625], [10.096, 5.742, 22.626], [4.734, 9.092, 20.499], [5.555, 0.441, 20.849], [8.279, 9.519, 19.396], [2.026, 7.72, 19.059], [2.124, 5.731, 22.823], [1.721, 0.492, 18.954], [6.262, 7.483, 23.111], [0.404, 0.489, 20.843], [6.261, 0.482, 23.111], [6.409, 5.706, 18.942], [7.375, 5.732, 22.825], [10.143, 7.488, 24.582], [0.968, 5.983, 18.889], [3.597, 2.232, 24.213], [4.847, 2.238, 22.628], [4.892, 3.987, 24.584], [4.893, 0.484, 24.583], [4.846, 5.741, 22.627], [8.33, 1.924, 19.401], [8.17, 8.461, 14.935], [1.538, 8.8, 15.291], [7.393, 10.356, 16.334], [8.064, 5.967, 14.247], [4.851, 6.935, 16.862], [3.296, 1.665, 19.293], [5.629, 0.524, 17.453], [0.564, 3.476, 14.42], [4.7, 1.394, 15.693], [9.797, 1.455, 15.501], [7.345, 7.511, 17.056], [2.274, 3.943, 18.466], [8.898, 3.5, 14.69], [9.301, 0.338, 17.404], [0.503, 9.19, 18.898], [2.374, 0.414, 14.273], [8.994, 4.321, 19.916], [4.806, 2.405, 13.261], [3.585, 4.256, 14.9]]}, "structure_after_r2SCAN": {"cell_angstrom": [10.5, 10.5, 30.0], "elements": "O Si O Si O O O Si Si Si Si O O O O O O O Si O O O O O O O O Si Si O O O Si Si Si Si O O O O O Si O Si Si O O Si O O O Si Si Si O O Si O O O O O O O O O O Si Si O O Si O O O Hf Hf O O O O Hf Hf O O Hf O O O Hf Hf O Hf O O O O O O Hf Hf Hf O Hf Hf O O O O O O O O O Hf Hf Hf O O O O Hf Hf O O O Hf O O Hf O Hf Hf O Hf O O O O Hf O O O O O La La O O La O La O O O O La La La O O O O La", "tags": "00011100100010000111001100100010110000110000111000011111110011111011111012211122112222122111112111222211121111111112222122222211112121212212222211111111111111111111", "positions_angstrom": [[5.39, 8.342, 5.994], [2.246, 3.444, 6.078], [2.34, 6.485, 8.062], [3.577, 8.912, 11.058], [9.064, 4.974, 10.773], [4.783, 8.879, 14.865], [1.194, 2.421, 5.36], [0.856, 8.887, 6.576], [8.603, 3.782, 9.722], [4.861, 2.137, 6.692], [2.404, 6.354, 6.433], [0.125, 1.775, 7.685], [9.674, 9.252, 10.533], [1.341, 10.381, 6.139], [5.27, 7.155, 8.31], [6.27, 3.005, 6.704], [5.158, 4.375, 8.553], [3.154, 3.742, 10.062], [1.882, 1.061, 11.208], [5.882, 6.969, 13.33], [3.773, 2.955, 5.785], [7.704, 4.504, 8.588], [8.696, 10.225, 12.786], [3.574, 4.65, 12.578], [3.962, 6.274, 6.064], [1.108, 8.76, 8.174], [2.471, 8.045, 10.273], [6.443, 4.4, 7.557], [5.823, 9.786, 6.608], [7.312, 9.922, 6.019], [7.371, 0.01, 10.545], [1.628, 7.661, 5.838], [6.565, 5.5, 13.753], [5.94, 2.872, 12.198], [0.986, 2.712, 8.665], [5.941, 8.342, 9.165], [6.418, 5.698, 6.565], [5.719, 9.681, 8.236], [3.138, -0.009, 11.101], [10.557, 8.503, 13.092], [4.353, 1.982, 8.244], [0.433, 1.247, 6.182], [5.031, 0.62, 6.134], [8.786, 10.09, 6.572], [10.08, 9.634, 12.082], [5.043, 8.595, 10.481], [3.633, 8.44, 12.614], [1.553, 7.498, 9.076], [9.752, 8.802, 6.308], [9.444, 0.815, 5.72], [1.853, 4.984, 5.743], [2.604, 3.916, 11.599], [0.131, 5.188, 10.413], [4.472, 7.671, 13.788], [0.63, 0.365, 11.93], [2.27, 2.372, 12.078], [7.338, 0.358, 12.12], [5.483, 2.741, 10.637], [0.121, 3.906, 9.313], [8.699, 10.322, 8.187], [7.533, 8.221, 9.397], [8.568, 2.304, 10.049], [6.45, 4.367, 12.573], [0.36, 6.612, 9.72], [1.522, 1.636, 9.744], [2.088, 3.343, 7.677], [1.207, 4.784, 11.502], [8.376, 9.633, 9.626], [4.517, 3.16, 9.395], [7.302, 1.965, 12.467], [6.081, 10.187, 12.842], [5.295, 6.881, 6.708], [3.828, 6.725, 19.71], [7.754, 0.135, 24.447], [7.426, 8.885, 22.634], [5.165, 5.302, 20.309], [4.492, 0.341, 13.944], [8.992, 6.857, 19.99], [10.195, 0.14, 24.396], [4.898, 8.891, 22.437], [3.482, 6.691, 14.595], [1.327, 1.554, 15.165], [1.064, 3.635, 22.922], [2.504, 3.634, 24.449], [4.945, 7.139, 24.396], [8.9, 5.385, 24.022], [1.521, 0.047, 16.793], [7.754, 3.635, 24.451], [2.177, 1.885, 22.635], [9.999, 2.094, 20.251], [7.412, 7.425, 18.783], [2.976, 9.184, 19.715], [7.536, 3.424, 18.53], [8.249, 3.407, 16.774], [2.504, 0.134, 24.448], [0.626, 1.802, 18.659], [5.656, 8.534, 18.526], [0.915, 7.22, 20.826], [7.426, 1.886, 22.635], [3.649, 5.384, 24.024], [3.65, 8.883, 24.022], [6.314, 3.636, 22.924], [2.756, 7.807, 17.123], [10.363, 5.394, 20.3], [9.944, 8.727, 20.325], [2.176, 8.885, 22.634], [6.3, 3.581, 20.827], [6.169, 7.194, 20.802], [5.879, 2.265, 18.507], [3.853, 3.802, 20.156], [2.461, 2.622, 16.321], [0.867, 3.628, 20.812], [5.755, 5.002, 15.053], [3.698, 4.931, 17.078], [4.926, 2.038, 20.246], [1.063, 0.135, 22.923], [8.9, 1.885, 24.024], [10.195, 3.64, 24.393], [10.149, 1.892, 22.438], [10.055, 8.591, 15.912], [7.755, 7.135, 24.448], [1.064, 7.135, 22.92], [8.9, 8.885, 24.023], [2.504, 7.133, 24.447], [10.148, 8.894, 22.437], [10.148, 5.394, 22.437], [4.804, 8.754, 20.318], [5.651, 0.092, 20.675], [8.373, 9.199, 19.215], [2.097, 7.382, 18.874], [2.176, 5.383, 22.634], [1.828, 0.151, 18.773], [6.314, 7.135, 22.923], [0.49, 0.146, 20.67], [6.313, 0.134, 22.922], [6.487, 5.395, 18.766], [7.427, 5.384, 22.636], [10.195, 7.14, 24.393], [1.029, 5.648, 18.703], [3.649, 1.884, 24.024], [4.899, 1.891, 22.44], [4.944, 3.639, 24.395], [4.945, 0.136, 24.395], [4.898, 5.394, 22.439], [8.434, 1.61, 19.156], [8.25, 8.226, 14.73], [1.642, 8.56, 15.099], [7.522, 10.071, 16.128], [8.116, 5.768, 14.079], [4.918, 6.697, 16.736], [3.408, 1.305, 19.118], [5.772, 0.2, 17.294], [0.761, 3.328, 14.379], [4.838, 1.174, 15.6], [9.886, 1.301, 15.366], [7.437, 7.237, 16.88], [2.357, 3.623, 18.345], [9.049, 3.379, 14.59], [9.44, 0.017, 17.223], [0.586, 8.865, 18.715], [2.475, 0.224, 14.132], [9.058, 3.985, 19.78], [4.824, 2.246, 13.18], [3.605, 4.046, 14.812]]}, "run_times": ["melt and quench of 2 cells with the learned potential PET-MAD, 64 runs (164 atoms): 2,375 to 5,383 s each on 4 vCPUs (AMD EPYC, Intel Xeon).", "r²SCAN relaxation, 128 runs (164 atoms): 133 to 978 s each on 16 vCPUs (AMD EPYC, Intel Xeon).", "HSE06 single point, 4 runs (164 atoms): 462 to 799 s each on 16 vCPUs (AMD EPYC, Intel Xeon)."]}